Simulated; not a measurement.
{"formula": "HfZr2RhAu2Al3", "space_group": "Amm2", "property": "orbital make-up of the electronic states", "method": {"name": "r²SCAN, with Löwdin's projections of the states", "program": "our DFT code", "known_error": "In our tests on 61 crystals, our DFT code and VASP agreed within 0.05 eV on a centre and 1 point on a share nine times in ten, but another choice of orbitals often changes a share by 10 to 60% of itself, and typically moves a centre by 0.1 eV, or by 0.3 for an early metal's d and 0.7 for a metal's p."}, "notes": ["Our DFT code projects the states on free atoms' orbitals, made orthogonal by Löwdin's method, and our own script averages over energy, so counts and shares are approximate.", "A shell's centre is the mean energy of the middle 80% of its filled states, over all its element's atoms, and its marks are the means around their 10% and 90% points. Its count includes its share of the bonds, so a formally empty shell has one too.", "Energies are from the Fermi level, and states are counted down to −12 eV, or −17 for Hf 5d, Zr 4d and Al 3p. A shell may have gaps between its marks, so its centre is a mean and needn't be a level. Weight in a distant band can pull a mark far out, and the centre too.", "Densities of states are of both spins, and are converged to about 5%, except beside narrow peaks and in dips. Those at the Fermi level are averaged over about 0.1 eV, so beside a steep edge they take in its tail.", "The rest of the states lies in shells that aren't named, such as most elements' outer s, or in no orbital, as between the atoms. Most metals' empty p shells aren't projected on, so their neighbours' counts and shares take in part of that weight.", "These states are calculated without spin–orbit coupling, which would split Au 5d and Hf 5d."], "structure": {"cell": {"a": 4.115, "b": 11.615, "c": 6.759}, "sites": [["Hf", "2a", 0, 0, 0], ["Zr", "4d", 0, 0.205, 0.3875], ["Rh", "2a", 0, 0, 0.5973], ["Au", "4e", 0.5, 0.1648, 0.0915], ["Al", "2b", 0.5, 0, 0.3541], ["Al", "4e", 0.5, 0.1204, 0.7119]], "relaxed_in": "r²SCAN", "starting_structure": "a calculated one from the Open Quantum Materials Database"}, "values": {"filled_shells": {"Hf 5d": {"electrons_per_atom": 2.9, "centre_eV": -2.38, "lower_mark_eV": -6.2, "upper_mark_eV": -0.3}, "Zr 4d": {"electrons_per_atom": 3.0, "centre_eV": -2.12, "lower_mark_eV": -6.0, "upper_mark_eV": -0.3}, "Rh 4d": {"electrons_per_atom": 8.4, "centre_eV": -3.09, "lower_mark_eV": -4.4, "upper_mark_eV": -1.5}, "Au 5d": {"electrons_per_atom": 9.4, "centre_eV": -5.7, "lower_mark_eV": -6.4, "upper_mark_eV": -4.5}, "Al 3p": {"electrons_per_atom": 2.5, "centre_eV": -3.11, "lower_mark_eV": -6.8, "upper_mark_eV": -0.5}}, "states_at_the_fermi_level_per_eV_per_atom": 0.42, "mean_states_per_eV_per_atom_in_ranges_from_the_fermi_level": {"−1.5 to 0 eV": 0.71, "−0.3 to 0 eV": 0.62, "0 to 0.3 eV": 0.39, "0 to 1.5 eV": 0.51}, "shares_at_the_fermi_level_percent": {"Zr 4d": 39, "Al 3p": 20, "Hf 5d": 18, "Rh 4d": 7, "Au 5d": 6, "the rest": 10}, "states_at_the_fermi_level_per_eV_per_atom_of_its_element": {"Hf 5d": 0.69, "Zr 4d": 0.73, "Rh 4d": 0.27, "Au 5d": 0.11, "Al 3p": 0.25}}, "ground_state": {"method": "r²SCAN", "program": "our DFT code", "energy_above_hull_meV_per_atom": 0, "magnetic_order": "none"}, "notes_on_the_results": {"notes": ["Within 1.5 eV of the Fermi level the density of states, per eV and atom and averaged over about 0.1 eV, is highest (0.92) at +1.25 eV. Within 1.5 eV of the Fermi level it is lowest (0.26) at +0.70 eV."]}, "run_times": {"this_property": ["Our DFT code, r²SCAN single point with density of states (9 atoms, 324 k-points, 1,936-point k-mesh for the density of states): 46 s on 16 vCPUs (AMD EPYC)."]}}